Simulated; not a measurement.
{"formula": "Sc5ZrZn6", "space_group": "Cmmm", "property": "a calculation that gave no result", "of": {"calculation": "magnetocrystalline anisotropy", "settings": {"functional": "r2SCAN", "self-consistent": false}}, "method": {"name": "magnetocrystalline anisotropy, for the crystal as relaxed in r²SCAN", "program": "dft"}, "notes": ["The remaining notes are on the crystal's structure and ground state.", "r²SCAN can give a metal moments that are too large, or that the real one lacks, and can choose the wrong order."], "structure": {"cell": {"a": 4.702, "b": 14.131, "c": 6.667}, "sites": [["Sc", "2a", 0, 0, 0], ["Sc", "4i", 0, 0.3335, 0], ["Sc", "4j", 0, 0.3336, 0.5], ["Zr", "2d", 0, 0, 0.5], ["Zn", "4l", 0, 0.5, 0.2467], ["Zn", "8n", 0, 0.1678, 0.2478]], "relaxed_in": "r²SCAN", "starting_structure": "a calculated one from the Alexandria database"}, "ground_state": {"method": "r²SCAN", "program": "dft", "energy_above_hull_meV_per_atom": 9, "magnetic_order": "ferromagnetic"}, "notes_on_the_results": {"notes": ["The anisotropy is not settled, since the spins' response to spin–orbit coupling could not be solved."]}, "run_times": {"this_calculation": ["r²SCAN single point with force-theorem magnetic anisotropy, stopped by an error (12 atoms, 162 k-points, spin-polarised): 41 s on 16 vCPUs (AMD EPYC)."]}}